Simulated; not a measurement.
{"formula": "NaSnP", "space_group": "P6_3mc", "property": "orbital make-up of the electronic states", "method": {"name": "r²SCAN+rVV10, with Löwdin's projections of the states", "program": "our DFT code", "known_error": "In our tests on 61 crystals, our DFT code and VASP agreed within 0.05 eV on a centre and 1 point on a share nine times in ten, but another choice of orbitals often changes a share by 10 to 60% of itself, and typically moves a centre by 0.1 eV, or by 0.3 for an early metal's d and 0.7 for a metal's p."}, "notes": ["Our DFT code projects the states on free atoms' orbitals, made orthogonal by Löwdin's method, and our own script averages over energy, so counts and shares are approximate.", "A shell's centre is the mean energy of the middle 80% of its filled states, over all its element's atoms, and its marks are the means around their 10% and 90% points. Its count includes its share of the bonds, so a formally empty shell has one too.", "Energies are from the valence-band top, and states are counted down to −17 eV. A shell may have gaps between its marks, so its centre is a mean and needn't be a level. Weight in a distant band can pull a mark far out, and the centre too.", "The shares of the highest filled and the lowest empty state are means over any states that are degenerate with them. Those within 0.3 eV can differ, since a flatter band nearby can outweigh that state.", "The rest of the states lies in shells that aren't named, such as most elements' outer s, or in no orbital, as between the atoms. Most metals' empty p shells aren't projected on, so their neighbours' counts and shares take in part of that weight.", "These states are calculated without spin–orbit coupling, which would split Sn 5p."], "caution": "The crystal's structure or ground state is in some doubt; see the notes after the results.", "values": {"filled_shells": {"Sn 5s": {"electrons_per_atom": 1.6, "centre_eV": -6.7, "lower_mark_eV": -11.3, "upper_mark_eV": -1.8}, "Sn 5p": {"electrons_per_atom": 2.4, "centre_eV": null, "lower_mark_eV": null, "upper_mark_eV": -1.1}, "P 3p": {"electrons_per_atom": 3.9, "centre_eV": -2.79, "lower_mark_eV": -6.4, "upper_mark_eV": -1.0}}, "shares_within_0.3_eV_of_the_valence_band_top_percent": {"P 3p": 55, "Sn 5p": 26, "Sn 5s": 10, "the rest": 8}, "shares_within_0.3_eV_of_the_conduction_band_bottom_percent": {"Sn 5p": 37, "P 3p": 19, "Sn 5s": 10, "the rest": 34}, "shares_of_the_highest_filled_state_percent": {"P 3p": 57, "Sn 5p": 25, "Sn 5s": 11, "the rest": 6}, "shares_of_the_lowest_empty_state_percent": {"Sn 5p": 36, "P 3p": 16, "Sn 5s": 10, "the rest": 37}}, "structure": {"cell": {"a": 3.887, "c": 11.529}, "sites": [["Na", "2b", "1/3", "2/3", 0], ["Sn", "2a", 0, 0, 0.2215], ["P", "2b", "1/3", "2/3", 0.3353]], "relaxed_in": "r²SCAN+rVV10", "starting_structure": "a calculated one from the Materials Project"}, "ground_state": {"method": "r²SCAN+rVV10", "program": "our DFT code", "energy_above_hull_meV_per_atom": 0, "magnetic_order": "none"}, "notes_on_the_results": {"notes": ["Part of Sn 5p lies far down, among the s bands, which pull its lower mark down to −9.7 eV, and can pull its centre too, which comes out at −3.17 eV, so neither is given as a value.", "The remaining notes are on the crystal's structure and ground state.", "At its size, the gap in r²SCAN+rVV10 is typically 20 to 40% too narrow, by our tests, and can be under half the real one."]}, "run_times": {"this_property": ["Our DFT code, r²SCAN+rVV10 single point with density of states (6 atoms, 243 k-points, 1,445-point k-mesh for the density of states): 8 s on 16 vCPUs (AMD EPYC)."]}}